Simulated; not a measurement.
{"formula": "NaOsAsO6", "space_group": "C2", "property": "Mössbauer parameters", "of": {"nucleus": "189Os"}, "method": {"name": "r²SCAN", "program": "dft", "known_error": "These runs use the DFT code's usual PAW data, as the ground state did."}, "notes": ["The parameters are for atoms at rest. Velocities are for the γ ray of 36.2 keV. The coupling is eQVzz, for the ground level's tabulated quadrupole moment Q of +860 mb (Stone, IAEA, INDC(NDS)-0833, 2021).", "The hyperfine field rests on the calculated magnetic order, leaves out its orbital and dipolar parts, which can be as large, and isn't given as a value. It has hardly been tested at this nucleus, and may be several times off.", "The isomer shift is against a source of ¹⁸⁹Ir, from the density at the nucleus by a straight line that is fitted to the measured shifts of 5 sites. So few sites, none of them in an alloy, make the known error itself unsure, and three of them are complex ions, which we calculated in salts of our own choice. We haven't compared this nucleus's calculated couplings with measured ones.", "Spin–orbit coupling is left out, which can move the gradients at and beside Os. In our tests it moved some heavy elements' by next to nothing, and Bi's in Bi₂Se₃ by over half.", "The gradients are those of the magnetic state, whose order, uneven filling of the orbitals or slight distortion can give a site a gradient or an asymmetry that the structure's symmetry forbids.", "The gradient at Os depends on how its open d shell is filled, which spin–orbit coupling, left out here, can change. In our tests on four salts of Fe with nearly degenerate d orbitals, the splittings were mostly 1.6 to 3 times too large.", "The remaining notes are on the crystal's structure and ground state.", "With spin–orbit coupling a gap in r²SCAN is usually too narrow, so it needn't be nearer the real one than the gap without.", "The magnetic orders were compared without spin–orbit coupling, which is strong on Os, and can change which is lowest.", "r²SCAN can choose the wrong magnetic order, or give one to a crystal that really has none."], "caution": "The crystal's structure or ground state is in some doubt; see the notes after the results.", "structure": {"cell": {"a": 11.343, "b": 8.698, "c": 5.024, "beta": 115.81}, "sites": [["Na", "2a", 0, 0, 0], ["Na", "2b", 0, 0.4961, 0.5], ["Os", "4c", 0.2493, 0.8316, 0.7729], ["As", "4c", 0.2368, 0.1637, 0.7127], ["O", "4c", 0.145, 0.3082, 0.4553], ["O", "4c", 0.1451, 0.9994, 0.5142], ["O", "4c", 0.1475, 0.1806, 0.9398], ["O", "4c", 0.1493, 0.5007, 0.0484], ["O", "4c", 0.1497, 0.8028, 0.9761], ["O", "4c", 0.1535, 0.6849, 0.4669]], "relaxed_in": "r²SCAN", "starting_structure": "a calculated one from the Alexandria database"}, "values": {"sites": {"Os": {"isomer_shift_mm_per_s": -1.09, "quadrupole_coupling_mm_per_s": -11.81, "Vzz_1e21_V_per_m2": -16.6, "asymmetry": 0.19, "Vzz_axis": "at 76° to its shortest bond (to O)", "contact_hyperfine_field_T": null}}}, "ground_state": {"method": "r²SCAN", "program": "dft", "energy_above_hull_meV_per_atom": 50, "magnetic_order": "antiferromagnetic", "kind_of_order_is_decided_in_this_method": false}, "notes_on_the_results": {"notes": ["At Os the calculation gives a contact hyperfine field of size 49.1 T.", "By Löwdin's projections in the DFT code, Os's d orbitals hold 5.57 electrons, and dxy + dx²−y² − (dxz + dyz)/2 − dz² is −0.36, with z along the axis of Vzz. These counts move charge from anions to cations, so they compare only between sites with like neighbours, and to about 0.03 electron. A positive imbalance makes Vzz more positive, but uneven p orbitals, which aren't counted, often outweigh it.", "The remaining notes are on the crystal's structure and ground state.", "The crystal's relaxation began in space group P312 with 9 atoms in the primitive cell, and didn't keep that symmetry.", "The magnetic order is undecided, since the states that were compared may fill their orbitals differently.", "Against the structure on which the magnetic orders were first compared, the lowest one's relaxation shifts atoms by up to 0.18 Å.", "The ground state's band edges weren't searched for again with spin–orbit coupling, so its gap with that may be too wide.", "Without a U, the gap in r²SCAN of a compound with moments on an open d shell can be several times too narrow."]}, "run_times": {"this_property": ["r²SCAN single point with electric field gradients (36 atoms, 128 k-points, spin-polarised): 44 s on 16 vCPUs (Intel Xeon).", "r²SCAN single point (36 atoms, 128 k-points, spin-polarised): 3.3 min on 16 vCPUs (Intel Xeon).", "Together these used 65 vCPU-minutes."]}}